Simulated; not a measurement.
{"formula": "CsAl(NH2)4", "space_group": "P4/n", "property": "orbital make-up of the electronic states", "method": {"name": "r²SCAN+rVV10, with Löwdin's projections of the states", "program": "our DFT code", "known_error": "In our tests on 61 crystals, our DFT code and VASP agreed within 0.05 eV on a centre and 1 point on a share nine times in ten, but another choice of orbitals often changes a share by 10 to 60% of itself, and typically moves a centre by 0.1 eV, or by 0.3 for an early metal's d and 0.7 for a metal's p."}, "notes": ["Our DFT code projects the states on free atoms' orbitals, made orthogonal by Löwdin's method, and our own script averages over energy, so counts and shares are approximate.", "A shell's centre is the mean energy of the middle 80% of its filled states, over all its element's atoms, and its marks are the means around their 10% and 90% points. Its count includes its share of the bonds, so a formally empty shell has one too.", "What a shell has below the lowest energy that is counted, as in the 2s bands of N, O and F, is left out, so its count can be short.", "Energies are from the valence-band top, and states are counted down to −12 eV, or −17 for Cs 5p. A shell may have gaps between its marks, so its centre is a mean and needn't be a level. Weight in a distant band can pull a mark far out, and the centre too.", "The shares of the highest filled and the lowest empty state are means over any states that are degenerate with them. Those within 0.3 eV can differ, since a flatter band nearby can outweigh that state.", "The empty d shell of Cs isn't projected on, so the other atoms' shares take in part of that weight.", "These states are calculated without spin–orbit coupling, which would split Cs 5p.", "The remaining notes are on the crystal's structure and ground state.", "The gap in r²SCAN+rVV10 is typically 20 to 30% too narrow, by our tests."], "caution": "Some of these results are doubtful; see the notes after them.", "structure": {"origin_choice": 2, "cell": {"a": 7.389, "c": 5.212}, "sites": [["Cs", "2c", 0.25, 0.25, 0.2491], ["Al", "2a", 0.25, 0.75, 0], ["N", "8g", 0.0762, 0.6698, 0.2283], ["H", "8g", 0.0345, 0.4095, 0.7959], ["H", "8g", 0.0702, 0.7283, 0.404]], "relaxed_in": "r²SCAN+rVV10", "starting_structure": "a measured one from the Crystallography Open Database"}, "values": {"filled_shells": {"Cs 5p": {"electrons_per_atom": 5.9, "centre_eV": -7.59, "lower_mark_eV": -7.8, "upper_mark_eV": -6.6}, "Al 3p": {"electrons_per_atom": 1.0, "centre_eV": -3.47, "lower_mark_eV": -6.4, "upper_mark_eV": -0.8}, "N 2p": {"electrons_per_atom": 4.5, "centre_eV": -3.25, "lower_mark_eV": -6.6, "upper_mark_eV": -0.3}, "H 1s": {"electrons_per_atom": 0.4, "centre_eV": -5.92, "lower_mark_eV": -7.3, "upper_mark_eV": -3.6}}, "shares_within_0.3_eV_of_the_valence_band_top_percent": {"N 2p": 95, "H 1s": 1, "the rest": 4}, "shares_within_0.3_eV_of_the_conduction_band_bottom_percent": {"H 1s": 12, "N 2p": 3, "Al 3p": 1, "the rest": 85}, "shares_of_the_highest_filled_state_percent": {"N 2p": 97, "the rest": 3}, "shares_of_the_lowest_empty_state_percent": {"H 1s": 11, "N 2p": 1, "the rest": 88}}, "ground_state": {"method": "r²SCAN+rVV10", "program": "our DFT code", "energy_above_hull_meV_per_atom": 0, "magnetic_order": "none"}, "notes_on_the_results": {"notes": ["The highest energy at which Cs 5p holds most of the states is −7.48 eV, and the next band begins 0.10 eV above that.", "The rest of the states lies in shells that aren't named, such as most elements' outer s, or in no orbital, as between the atoms. At the conduction-band bottom it is so large that the named shells are a poor description. Most metals' empty p shells aren't projected on, so their neighbours' counts and shares take in part of that weight.", "The remaining notes are on the crystal's structure and ground state.", "Its volume ends 7% smaller than in the measured structure from which it began, which is beyond the usual error."]}, "run_times": {"this_property": ["Our DFT code, r²SCAN+rVV10 single point with density of states (28 atoms, 80 k-points, 704-point k-mesh for the density of states): 23 s on 16 vCPUs (AMD EPYC)."]}}